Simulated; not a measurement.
{"formula": "SrLaCuGaO5", "space_group": "Cc", "property": "band gap and magnetic moments under pressure", "method": {"name": "r²SCAN, from cells of slightly less and more volume with the shape and atoms relaxed, at 0 K", "program": "dft", "known_error": "In our tests of r²SCAN on nine mostly stiff crystals without moments, the gap's dE/d ln V was on average 1.0 eV from the measured one and its dE/dP 7 meV per GPa, though a soft crystal's error per GPa can be many times that, and those tests say nothing of a magnet's slopes."}, "notes": ["The remaining notes are on the crystal's structure and ground state.", "r²SCAN can choose the wrong magnetic order, or give one to a crystal that really has none."], "caution": "Some of these results are doubtful; see the notes after them.", "values": {"gap_slope_with_pressure_meV_per_GPa": 0.1, "gap_slope_with_log_volume_eV": -0.01, "least_direct_gap_slope_with_log_volume_eV": -0.87, "log_moment_slope_with_log_volume": 0.27, "hydrostatic_bulk_modulus_GPa": 120}, "structure": {"cell": {"a": 17.389, "b": 5.539, "c": 5.333, "beta": 107.57}, "sites": [["Sr", "4a", 0, 0.2347, 0], ["La", "4a", 0.2145, 0.2664, 0.2112], ["Cu", "4a", 0.1071, 0.2484, 0.6065], ["Ga", "4a", 0.3614, 0.183, 0.8208], ["O", "4a", 0.1114, 0.4952, 0.3566], ["O", "4a", 0.1219, 0.0009, 0.8724], ["O", "4a", 0.2633, 0.3166, 0.7979], ["O", "4a", 0.3544, 0.1283, 0.4613], ["O", "4a", 0.462, 0.2931, 0.9815]], "relaxed_in": "r²SCAN", "starting_structure": "a calculated one from the Materials Project"}, "ground_state": {"method": "r²SCAN", "program": "dft", "energy_above_hull_meV_per_atom": 5, "band_gap_eV": 0.68, "magnetic_order": "antiferromagnetic"}, "notes_on_the_results": {"notes": ["With 2% less and more volume (steps of 0.02 in ln V), and the shape and atoms relaxed, in the same magnetic order, the pressure changes by +2.51 and −2.27 GPa, which is a bulk modulus of 120 GPa. Each 1% of volume changes a by 0.26%, b by 0.38% and c by 0.34%, and the angles too.", "The r²SCAN gap changes by −1 meV when squeezed and by −2 meV when stretched, so dE/d ln V is −0.01 eV and dE/dP is 0.1 meV per GPa. The two sides differ, so that slope is rough.", "The least direct gap changes by +17 meV when squeezed and by −18 meV when stretched, so its dE/d ln V is −0.87 eV and its dE/dP is 7.3 meV per GPa.", "The integral of the spin density's size, which is 0.08 μB per atom, changes by −0.57% when squeezed and by +0.50% when stretched, so d ln m/d ln V is 0.27.", "A slope of under 1 eV in the volume is within the method's error, so even its sign is unsure.", "The remaining notes are on the crystal's structure and ground state.", "Learned potentials relaxed some other structures of this formula and put them higher, and DFT didn't calculate them, so one may still be lower.", "Without a U, the gap in r²SCAN of a compound with moments on an open d shell can be several times too narrow."]}, "run_times": {"this_property": ["r²SCAN relaxation in a fixed cell, 7 runs (18 atoms, 147 k-points, spin-polarised): from 68 s (3 steps) to 1.9 min (5 steps) on 16 vCPUs (AMD EPYC), summing to 11 min.", "r²SCAN single point with band energies, 3 runs (18 atoms, 147 k-points, bands at 44 k-points, spin-polarised): 40 to 43 s each on 16 vCPUs (AMD EPYC), summing to 2.1 min.", "Together these used 3.6 vCPU-hours."]}}